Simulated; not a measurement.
{"formula": "Na2CdPuS4", "space_group": "P2/m", "property": "relaxed structure and formation energy", "method": {"name": "r²SCAN", "program": "dft", "known_error": "On compounds of Pa to Cm in our tests, with or without rVV10, it missed over 50 measured formation enthalpies by 0.07 to 0.08 eV per atom and 147 volumes by 2.2% on average."}, "notes": ["A learned potential took the relaxation's first steps, and DFT finished it. No distortion of lower symmetry was looked for, except any that an order of spins or orbitals brings, so the crystal may be unstable against one.", "The values with spin–orbit coupling rest on a further run, with no atom moved and the spins started along c. All the others leave it out. With Pa to Cm we haven't tested the coupling's effect on the formation energy against measurement, and it can differ much between functionals and between programs.", "The hull is built from a list of measured and predicted phases of these elements, in the same method. Most of those were relaxed by a learned potential and then loosely by DFT, which in a few left the potential's cell as it was.", "In our tests the cohesive energies of Th to Cm missed by up to 1 eV per atom.", "The density takes Pu's mass number as 244.", "A label such as Na1 counts that element's sites, in the structure's order.", "Our list of phases has no other structure of this formula, so none was compared.", "A partly filled 5f shell has several states in r²SCAN, and a calculation can end in one that is up to 0.1 eV per atom above the lowest, with another gap and another ranking of the magnetic orders.", "The moments on plutonium are the spins alone, without the orbital moment, which opposes the spin and is usually as large or larger. The real moments on plutonium, and their order, may be quite different, or they may vanish. With five 5f electrons plutonium's real moment is about 1 μB at most, and with six it is zero, so a larger spin here doesn't mean a larger real moment.", "Plutonium has no stable isotope, so this crystal is radioactive.", "r²SCAN can choose the wrong magnetic order, or give one to a crystal that really has none."], "values": {"formation_energy_eV_per_atom": -1.44, "energy_above_hull_meV_per_atom": 34, "cohesive_energy_eV_per_atom": 3.73, "band_gap_eV": 0.86, "gap_is_direct": true, "least_direct_gap_eV": 0.86, "density_g_per_cm3": 4.96, "volume_Å3_per_atom": 22.2, "magnetic_order": "antiferromagnetic", "kind_of_order_is_decided_in_this_method": null, "net_moment_μB_per_formula_unit": 0.0, "formation_energy_with_spin_orbit_eV_per_atom": -1.45, "band_gap_with_spin_orbit_eV": 0.84, "dimensions_of_bonding": 3, "is_polar": false, "nearest_neighbours_Å": {"Pu–S": 2.68, "Cd–S": 2.73, "Na–S": 2.83}, "neighbours": {"Na1": "6 S (4 at 2.91 and 2 at 2.93 Å) [NaS₆ octahedron, angles 86 to 94°]", "Na2": "6 S (2 at 2.83 and 4 at 2.91 Å) [NaS₆ octahedron, angles 84 to 96°]", "Cd": "6 S (4 at 2.73 and 2 at 2.78 Å) [CdS₆ octahedron, angles 86 to 94°]", "Pu": "6 S (2 at 2.68 and 4 at 2.72 Å) [PuS₆ octahedron, angles 86 to 94°]", "S1": "1 Pu at 2.68 Å, 2 Cd at 2.73 Å and 3 Na (2 at 2.91 and 1 at 2.93 Å)", "S2": "2 Pu at 2.72 Å, 1 Cd at 2.78 Å and 3 Na (1 at 2.83 and 2 at 2.91 Å)"}, "shortest_distances_of_other_pairs_Å": {"Na–Na": 3.9, "Cd–Pu": 3.9, "Na–Cd": 3.98, "Na–Pu": 3.98, "Cd–Cd": 3.99, "Pu–Pu": 3.99}, "lowest_mixture_of_other_formulas": [{"formula": "Na2PuS3", "space_group": "C2/m", "share_of_atoms": 0.75, "formation_energy_eV_per_atom": -1.695, "structure_is_by_analogy": true}, {"formula": "CdS", "space_group": "P6_3mc", "share_of_atoms": 0.25, "formation_energy_eV_per_atom": -0.81, "structure_is_from": "the Materials Project"}], "energy_above_that_mixture_meV_per_atom": 34}, "structure": {"cell": {"a": 6.711, "b": 3.986, "c": 7.032, "beta": 109.23}, "sites": [["Na", "1a", 0, 0, 0], ["Na", "1e", 0.5, 0.5, 0], ["Cd", "1f", 0, 0.5, 0.5], ["Pu", "1g", 0.5, 0, 0.5], ["S", "2m", 0.246, 0, 0.7244], ["S", "2n", 0.2652, 0.5, 0.2685]], "relaxed_in": "r²SCAN", "before_relaxation": {"source": "a calculated one from the Alexandria database", "space_group": "P2/m", "cell": {"a": 6.769, "b": 3.985, "c": 7.087, "beta": 109.78}, "sites": [["Na", "1a", 0, 0, 0], ["Na", "1e", 0.5, 0.5, 0], ["Cd", "1f", 0, 0.5, 0.5], ["Pu", "1g", 0.5, 0, 0.5], ["S", "2m", 0.2456, 0, 0.7207], ["S", "2n", 0.2705, 0.5, 0.2693]]}}, "notes_on_the_results": {"notes": ["A run with spin–orbit coupling can settle in several states, so it was started both afresh and from the saved density of a run without the coupling. The start from the density gives the values with the coupling, since it ended 26 meV per Pu atom below the fresh start, which had a gap of 0.75 eV. These starts can't rule out a still lower state. Each run that read the density was on the DFT code, and its time includes a repeat of the run that saved it.", "Through its 6 S, Na1 shares edges with 6 Na, 4 Cd and 2 Pu, and corners with 6 Pu. Through its 6 S, Na2 shares edges with 6 Na, 2 Cd and 4 Pu, and corners with 6 Cd. Through its 6 S, Cd shares edges with 6 Na, 2 Cd and 4 Pu, and corners with 6 Na. Through its 6 S, Pu shares edges with 6 Na, 4 Cd and 2 Pu, and corners with 6 Na.", "The formation energy is relative to bcc Na, hcp Cd, distorted δ-Pu (not its usual form, antiferromagnetic in r²SCAN, unlike the real metal) and orthorhombic S₈.", "Its gap is called direct or indirect in the zone of the magnetic cell, which is twice as large as the crystal's primitive cell and folds its bands. r²SCAN puts the filled 5f levels of plutonium too high and the empty ones too low, so the real gap may be much wider than r²SCAN's.", "The runs that ranked the magnetic orders may have filled the f orbitals differently. Another order may be as low or lower, so the one that is given isn't established."]}, "run_times": {"relaxation_and_ground_state": ["The learned potential PET-OMat, first guess at the structure, which DFT may not use (8 atoms): 7 s on 4 vCPUs (AMD EPYC).", "r²SCAN single point, 9 runs (8 atoms, spin-polarised): from 44 s (54 k-points) to 1.9 min (140 k-points, light settings) on 4 vCPUs (Intel Xeon), summing to 13 min.", "r²SCAN single point, 13 runs (spin-polarised): from 12 s (16 atoms, 48 k-points, light settings) to 62 s (8 atoms, 256 k-points) on 16 vCPUs, summing to 6.5 min.", "r²SCAN relaxation, 2 runs (spin-polarised): 68 s (8 atoms, 96 k-points, 6 steps) and 2.5 min (16 atoms, 60 k-points, 7 steps) on 16 vCPUs (Intel Xeon).", "r²SCAN single point with band energies, 3 runs (16 atoms, spin-polarised): from 28 s (48 k-points, bands at 12 k-points) to 42 s (135 k-points, bands at 117 k-points) on 16 vCPUs (Intel Xeon), summing to 1.9 min.", "r²SCAN+SOC single point with band energies, 3 runs (16 atoms, 48 k-points): from 5.1 min (bands at 12 k-points) to 17 min (with a search for the band edges over many further k-points) on 16 vCPUs (Intel Xeon), summing to 30 min.", "Together these used 12 vCPU-hours."]}}